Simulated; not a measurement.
{"formula": "KNdS2", "space_group": "R-3m", "property": "point defect", "of": {"defect": "Pm on Nd's site"}, "method": {"name": "r²SCAN+rVV10 supercell at one k-point, searched from several starting structures in PBEsol, corrected for its size, and set against HSE06's band edges, with the 4f electrons of Pm held in the core, as many as Pm³⁺ has", "program": "VASP 6.6.1, with our DFT code for the band edges and the permittivity, and pydefect 0.10.1 for the correction", "known_error": "This sort of defect wasn't checked systematically, but donors' levels deeper than 0.1 eV were 0.4 eV from measured ones on average, and anion vacancies' 0.6 eV; any level at which the 4f shell of Pm gains or loses an electron is missing, and so is any charge that needs one, and localised holes were up to 0.8 eV too deep; formation energies were 0.5 eV off for Schottky and Frenkel pairs, nearly all in halides, and a like calculation of neutral oxygen vacancies was 0.8 eV off."}, "notes": ["Charges from +2 to −2 were calculated, in a supercell of 48 atoms whose images lie 11.3 Å apart. There, at one mean-value k-point, away from Γ, VASP relaxed 15 defect structures with PBEsol, and then, with r²SCAN+rVV10, the best at each charge that the defect held. A relaxation stops, often at its first step in the second functional, once it is predicted to gain under 4 meV more in the first or 8 meV in the second, and that gain is counted. One that runs out of steps may have up to 50 meV left. The size correction (after Kumagai and Oba) uses a static permittivity of 7.2 to 14.5 by axis.", "The 4f electrons of Pm are held in the core, so any band edge, level or trapping that they would bring is left out.", "The remaining notes are on the crystal's structure and ground state.", "Nd is calculated as trivalent, with its 4f electrons held in the core, so their moment and levels are left out. Its PAW file is pslibrary's, regenerated with an added f projector that was set by agreement with VASP.", "The gap in r²SCAN+rVV10 is usually too narrow, but the 4f levels that are left out, above all Pr's and Tb's, can really lie inside a wide gap, and make the real one narrower still."], "caution": "Some of these results are doubtful; see the notes after them.", "values": {"host_band_gap_eV": 3.13, "stable_charges": [1, 0], "transition_levels": [{"charges": "+1/0", "above_valence_band_eV": 0.04, "below_conduction_band_eV": 3.09}], "formation_energy_with_fermi_level_at_valence_band_top_eV": {"+2": 0.36, "+1": -0.06, "0": -0.02}, "formation_energy_with_fermi_level_in_mid_gap_eV": -0.02, "growth_for_these_energies": {"favours_the_defect": "most", "chemical_potentials_from_elements_at_0_K_eV": {"Pm": -0.84, "Nd": -0.79}, "in_equilibrium_with": ["solid KPmS₂ (structure by analogy)"]}, "unpaired_electrons_outside_4f_shells": {"+1": 1, "0": 0}}, "structure": {"cell": {"a": 4.17, "c": 21.857}, "sites": [["K", "3a", 0, 0, 0], ["Nd", "3b", 0, 0, 0.5], ["S", "6c", 0, 0, 0.237]], "relaxed_in": "r²SCAN+rVV10", "starting_structure": "a measured one from the Crystallography Open Database"}, "ground_state": {"method": "r²SCAN+rVV10", "program": "our DFT code", "energy_above_hull_meV_per_atom": 0, "magnetic_order_without_4f_moments": "none"}, "notes_on_the_results": {"notes": ["Aligned by the mean electrostatic potential, HSE06's valence-band top lies 0.37 eV below r²SCAN+rVV10's, and its conduction-band bottom 0.21 eV above r²SCAN+rVV10's, whose gap is 2.55 eV with the supercell's settings. The 4f electrons of Nd are held in the core, so any band edge, level or trapping that they would bring is left out. Unless it is said below, a deep level stays put while those edges move, so its depth changes by that edge's shift.", "At the level (+1/0) the hole is localised on a pair of S that were 3.87 Å apart, though it is at the point of spreading. Its energy is taken from the orbital that it empties, in the distorted cell with that orbital filled, since r²SCAN would spread it out, and moves with the valence-band top from r²SCAN to HSE06. In our tests holes that spread this far over their neighbours came out 0.2 to 0.3 eV too deep in a cell of the usual size.", "At a charge of 0, it has 6 S at 2.84 Å, where Nd had 6 S at 2.86 Å. At a charge of +1 the defect has the localised hole. It is shared by two S, which close from 3.87 to 3.65 Å and hold 29% of its orbital each.", "At a charge of +2 it or the atoms near it can rearrange, but the best such structure that was found misses being stable by 0.42 eV where it comes nearest: it has 6 S at 2.67 to 2.84 Å, where Nd had 6 S at 2.86 Å, and lies 0.5 Å off the site, and 2 S atoms have moved 0.9 Å off their sites, and two S have formed a bond of 2.16 Å.", "These further numbers aren't settled. The distortion that traps the hole costs 0.44 eV, so that its light would peak at 2.65 eV.", "With the Fermi level less than 0.06 eV above the valence-band top its energy is below zero, so it would form until it had pushed the Fermi level back. When neutral it costs about nothing, so it mixes freely with the host.", "At a charge of +1 the hole is no deeper than so loose a carrier can come out too deep, so it may not be localised at all. The level (+1/0) lies so near the valence-band top that the charge +1 may not be stable. An electron that might trap itself beside it wasn't sought. Only the nearest neighbours are listed, so longer bonds may be left out. HSE06 often makes so wide a gap too narrow, by a few tenths of an eV or, in the widest, by over 2 eV, so levels may lie further from one edge or both than is given, and one just inside the true gap may be missed. The edges' error also passes into the formation energies of charged states, and of those with a shallow or localised carrier.", "The remaining notes are on the crystal's structure and ground state.", "Learned potentials relaxed some other structures of this formula and put them higher, and DFT didn't calculate them, so one may still be lower."]}, "run_times": {"this_property": ["Our DFT code, r²SCAN single point, 2 runs (4 atoms): 9 s (108 k-points) and 13 s (392 k-points) on 4 vCPUs (Intel Xeon).", "Our DFT code, r²SCAN single point with band energies, 3 runs (4 atoms): from 6 s (108 k-points, bands at 8 k-points) to 12 s (196 k-points, bands at 4 k-points) on 4 vCPUs (Intel Xeon), summing to 28 s.", "Our DFT code, HSE06 single point (4 atoms, 108 k-points): 22 s on 16 vCPUs (Intel Xeon).", "Our DFT code, r²SCAN DFPT Γ-point phonons, permittivity and Born charges with their ground state (4 atoms, 108 k-points, 144-point k-mesh for the field's response in a reduced basis, 400-point k-mesh for the sum of the electric susceptibility): 4.4 min on 4 vCPUs (Intel Xeon).", "pydefect, finite-size charge corrections, 17 runs: 2 to 5 s each on 4 vCPUs (Intel Xeon), summing to 54 s.", "Its runs, timed or not, include those on the perfect crystal, and any on an element, but not those behind its hull of competing phases."]}}